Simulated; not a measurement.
{"formula": "CoIr5", "space_group": "Cmmm", "property": "orbital make-up of the electronic states", "method": {"name": "r²SCAN, with Löwdin's projections of the states", "program": "our DFT code", "known_error": "In our tests on 61 crystals, our DFT code and VASP agreed within 0.05 eV on a centre and 1 point on a share nine times in ten, but another choice of orbitals often changes a share by 10 to 60% of itself, and typically moves a centre by 0.1 eV, or by 0.3 for an early metal's d and 0.7 for a metal's p."}, "notes": ["Our DFT code projects the states on free atoms' orbitals, made orthogonal by Löwdin's method, and our own script averages over energy, so counts and shares are approximate.", "A shell's centre is the mean energy of the middle 80% of its filled states, over all its element's atoms, and its marks are the means around their 10% and 90% points. Its count includes its share of the bonds, so a formally empty shell has one too.", "Energies are from the Fermi level, and states are counted down to −12 eV. A shell may have gaps between its marks, so its centre is a mean and needn't be a level. Weight in a distant band can pull a mark far out, and the centre too.", "Densities of states are of both spins, and are converged to about 5%, except beside narrow peaks and in dips. Those at the Fermi level are averaged over about 0.1 eV, so beside a steep edge they take in its tail.", "The rest of the states lies in shells that aren't named, such as most elements' outer s, or in no orbital, as between the atoms. Most metals' empty p shells aren't projected on, so their neighbours' counts and shares take in part of that weight.", "These states are calculated without spin–orbit coupling, which would split Ir 5d.", "The remaining notes are on the crystal's structure and ground state.", "r²SCAN puts the magnetic metals Cr, Fe and Co too low in energy beside many of their compounds, so one that has been made can seem unstable, most of all where that element is among its competing phases.", "r²SCAN can give a metal moments that are too large, or that the real one lacks, and can choose the wrong order."], "structure": {"cell": {"a": 3.813, "b": 11.408, "c": 3.798}, "sites": [["Co", "2a", 0, 0, 0], ["Ir", "2c", 0.5, 0, 0.5], ["Ir", "4i", 0, 0.3322, 0], ["Ir", "4j", 0, 0.1639, 0.5]], "relaxed_in": "r²SCAN", "starting_structure": "a calculated one from the Alexandria database"}, "values": {"filled_shells": {"Co 3d": {"electrons_per_atom": 7.6, "centre_eV": -2.79, "lower_mark_eV": -5.2, "upper_mark_eV": -0.7}, "Ir 5d": {"electrons_per_atom": 7.9, "centre_eV": -3.85, "lower_mark_eV": -6.8, "upper_mark_eV": -0.9}}, "states_at_the_fermi_level_per_eV_per_atom": 0.8, "mean_states_per_eV_per_atom_in_ranges_from_the_fermi_level": {"−1.5 to 0 eV": 1.07, "−0.3 to 0 eV": 0.86, "0 to 0.3 eV": 0.88, "0 to 1.5 eV": 1.04}, "shares_at_the_fermi_level_percent": {"Ir 5d": 79, "Co 3d": 15, "the rest": 6}, "states_at_the_fermi_level_per_eV_per_atom_of_its_element": {"Co 3d": 0.72, "Ir 5d": 0.75}}, "ground_state": {"method": "r²SCAN", "program": "our DFT code", "energy_above_hull_meV_per_atom": 15, "magnetic_order": "antiferromagnetic"}, "notes_on_the_results": {"notes": ["Within 1.5 eV of the Fermi level the density of states, per eV and atom and averaged over about 0.1 eV, is highest (1.30) at +1.00 eV. Within 1.5 eV of the Fermi level it is lowest (0.63) at the upper end of that range."]}, "run_times": {"this_property": ["Our DFT code, r²SCAN single point with density of states (12 atoms, 10×10×10 k-mesh, 19×19×19 k-mesh for the density of states, spin-polarised): 5.1 min on 16 vCPUs (AMD EPYC)."]}}